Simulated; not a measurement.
{"formula": "HgBeTe2", "space_group": "Pna2_1", "property": "refractive index and optical absorption", "method": {"name": "r²SCAN+rVV10 by independent particles, moved to HSE06's gap, without excitons, local fields, phonons or spin–orbit coupling", "program": "dft", "known_error": "In our tests on 54 crystals with direct gaps over 1.2 eV, it missed the refractive index measured below the gap by 3% on average, while Abbe numbers were about a quarter too high, and absorption near the edge was often only half the measured."}, "notes": ["If p, d or f levels of Hg and Te form a band edge, spin–orbit coupling mixes them, which can brighten a weak or forbidden transition, though not one that parity forbids, and can shrink the spread between polarisations.", "The onsets share the error of HSE06's gap. In our tests on 150 semiconductors to which it gave 1 to 4 eV, HSE06 missed the measured gap by 0.3 eV on average, and was up to about 1 eV too narrow in ionic ones.", "The remaining notes are on the crystal's structure and ground state.", "The gap in r²SCAN+rVV10 is typically 20 to 30% too narrow, by our tests.", "With spin–orbit coupling a gap in r²SCAN+rVV10 is usually too narrow, so it needn't be nearer the real one than the gap without."], "caution": "Some of these results are doubtful; see the notes after them.", "values": {"refractive_index_at_long_wavelengths": 2.96, "electronic_permittivity": 8.75, "refractive_index_at_589_nm": 3.49, "refractive_index_at_589_nm_by_polarisation": {"along a": 3.35, "along b": 3.58, "along c": 3.55}, "birefringence_at_long_wavelengths": 0.123, "birefringence_at_589_nm": 0.238, "abbe_number": null, "onset_of_direct_absorption_at_1_per_μm_eV": 2.04, "onset_above_band_gap_eV": 0.14, "onset_of_direct_absorption_at_10_per_μm_eV": 2.68, "direct_absorption_at_589_nm_per_μm": 1.5, "efficiency_of_an_ideal_solar_cell_0.5_μm_thick_by_direct_absorption_percent": 20.3}, "structure": {"cell": {"a": 7.326, "b": 8.576, "c": 7.052}, "sites": [["Hg", "4a", 0.0863, 0.1244, 0], ["Be", "4a", 0.0735, 0.6259, 0.0058], ["Te", "4a", 0.0599, 0.6013, 0.6588], ["Te", "4a", 0.1067, 0.1481, 0.6034]], "relaxed_in": "r²SCAN+rVV10", "starting_structure": "a calculated one from the Alexandria database"}, "ground_state": {"method": "r²SCAN+rVV10", "program": "dft", "energy_above_hull_meV_per_atom": 14, "magnetic_order": "none"}, "notes_on_the_results": {"notes": ["Every transition is moved up by 0.45 eV, which makes the least direct gap 1.89 eV, as in HSE06. That is also its band gap.", "The transition across r²SCAN+rVV10's least direct gap, at Γ, is forbidden or nearly so: its Kane energy 2|p|²/m is under 0.01 eV. The first transition at that point whose mean Kane energy is 1 eV or more lies 0.07 eV higher.", "Some polarisation reaches 1 per μm at 2.00 eV, and at 2.13 eV all of them do, a spread of 0.13 eV. By axis, it is first reached at 2.01 eV along a, 2.00 eV along b and 2.13 eV along c.", "Up to 9 eV, the mean ε₂, smoothed, has peaks of 15 at 3.4 eV and 12 at 5.8 eV.", "Light of 589 nm lies above the direct gap, so the index there is the real part of a complex one, which we haven't tested and which can change fast with the wavelength. The mean index rises by 0.5188 from 656 to 486 nm, for an Abbe number of 4.8, which doesn't count, since the crystal absorbs at or near those wavelengths.", "Sunlight (AM1.5G) offers 17.1 mA/cm² above the band gap of 1.89 eV, of which a film 500 nm thick on a mirror, with no reflection at its front, absorbs 13.8. With only the radiative loss of a perfect absorber with that gap, a film's efficiency would be 20.3%.", "Spin–orbit coupling, which is left out, narrows the least direct gap by 0.33 eV, and may move the onsets by as much. The absorption at 589 nm could then be much stronger. A solar cell's efficiency could be far from this one."]}, "run_times": {"this_property": ["HSE06 single point with band energies (16 atoms, 36 k-points, bands at 4 k-points): 89 s on 16 vCPUs (AMD EPYC).", "r²SCAN+rVV10 single point with independent-particle optics, 2 runs (16 atoms, 36 k-points): 51 s (1 k-point for the optics, 25 empty bands) and 10 min (79 empty bands) on 4 vCPUs (AMD EPYC).", "Together these used 68 vCPU-minutes."]}}